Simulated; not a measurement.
{"formula": "CaIrIn4", "space_group": "Pmma", "property": "Seebeck coefficient against doping and temperature", "of": {"carriers": "electrons"}, "method": {"name": "Boltzmann equation at a constant relaxation time, on HSE06's bands with spin–orbit coupling, as our own script fitted them to its levels and r²SCAN's", "program": "The DFT code and BoltzTraP2 26.3.1", "known_error": "In our tests on five undoped semimetals at 300 K, it had the wrong sign in two, and missed the measured coefficients by 8 to 79 μV/K, while it gave another, Fe₂VAl, a false gap of about 1 eV. In later tests with the DFT code on ScAs and WSi₂, whose bands overlap by over 1 eV, it had the right signs, and missed their small coefficients by up to 7 μV/K. Our only test on a doped crystal whose bands overlap by over 0.1 eV in r²SCAN was Cu₃SbSe₄, which is really a semiconductor, and there it missed measured coefficients by up to 370 μV/K. Our checks add no k-points between the lines that a note describes, so a value can occasionally be off by several times what they show, above all where many bands cross near an edge, as in a supercell."}, "notes": ["Each mass is that of one parabolic band with as many electrons and the same conductivity or Seebeck coefficient. Those are of the electrons alone, and count the undoped crystal's own among them. The Seebeck mass is null where no such band was found.", "The values without an axis are for grains of all orientations side by side.", "While one sign of carrier conducts, the coefficient depends on how the relaxation time changes with energy, and not on its length. The second set of values has scattering in proportion to the density of states, which in doped crystals missed measurements by more, nearly always falling short, and sometimes had the wrong sign. Among undoped semimetals it had the measured sign in CoSi, NbP, NbAs, TaAs and ScAs, but on r²SCAN's bands not in Fe₂VAl.", "Doping only moves the Fermi level in the static crystal's bands, which is crude at 10²¹ per cm³. Phonon drag and polarons are left out, and whether the crystal can be so doped or so heated isn't calculated."], "caution": "Some of these results are doubtful; see the notes after them.", "structure": {"cell": {"a": 8.7, "b": 4.267, "c": 7.494}, "sites": [["Ca", "2e", 0.25, 0, 0.4017], ["Ir", "2e", 0.25, 0, 0.8057], ["In", "2a", 0, 0, 0], ["In", "2f", 0.25, 0.5, 0.0668], ["In", "4j", 0.0652, 0.5, 0.6854]], "relaxed_in": "r²SCAN", "starting_structure": "a calculated one from the Materials Project"}, "values": {"net_doping_per_cm3": [1e+18, 1e+19, 1e+20, 1e+21], "seebeck_coefficient_microvolt_per_K": {"300 K": [2, 2, 2, 3], "600 K": [3, 3, 3, 6], "900 K": [4, 4, 4, 8]}, "seebeck_coefficient_with_scattering_by_density_of_states_microvolt_per_K": {"300 K": [-8, -8, -7, -4], "600 K": [-16, -16, -15, -9], "900 K": [-22, -22, -21, -12]}, "seebeck_coefficient_by_axis_microvolt_per_K": {"a": {"300 K": [2, 2, 1, 1], "600 K": [3, 3, 3, 1], "900 K": [6, 6, 5, 0]}, "b": {"300 K": [2, 2, 2, 4], "600 K": [4, 4, 5, 8], "900 K": [6, 6, 7, 12]}, "c": {"300 K": [0, 0, 0, 2], "600 K": [-1, -1, 0, 4], "900 K": [-2, -2, -1, 5]}}, "conductivity_over_relaxation_time_1e18_per_ohm_m_s": {"300 K": [260, 260, 260, 250], "600 K": [260, 260, 260, 250], "900 K": [260, 260, 260, 250]}, "conductivity_over_relaxation_time_by_axis_1e18_per_ohm_m_s": {"a": {"300 K": [160, 160, 160, 160], "600 K": [160, 160, 160, 160], "900 K": [170, 170, 160, 160]}, "b": {"300 K": [410, 410, 410, 390], "600 K": [410, 410, 410, 380], "900 K": [400, 400, 400, 380]}, "c": {"300 K": [210, 210, 210, 210], "600 K": [210, 210, 210, 210], "900 K": [210, 210, 210, 200]}}, "undoped_seebeck_coefficient_microvolt_per_K": {"300 K": 2, "600 K": 3, "900 K": 4}, "undoped_seebeck_coefficient_with_scattering_by_density_of_states_microvolt_per_K": {"300 K": -8, "600 K": -16, "900 K": -22}, "undoped_seebeck_coefficient_by_axis_microvolt_per_K": {"a": {"300 K": 2, "600 K": 3, "900 K": 6}, "b": {"300 K": 2, "600 K": 4, "900 K": 6}, "c": {"300 K": 0, "600 K": -1, "900 K": -2}}, "undoped_conductivity_over_relaxation_time_1e18_per_ohm_m_s": {"300 K": 260, "600 K": 260, "900 K": 260}, "undoped_conductivity_over_relaxation_time_by_axis_1e18_per_ohm_m_s": {"a": {"300 K": 160, "600 K": 160, "900 K": 170}, "b": {"300 K": 410, "600 K": 410, "900 K": 400}, "c": {"300 K": 210, "600 K": 210, "900 K": 210}}, "undoped_carriers_of_each_sign_per_cm3": {"300 K": 3.4e+21, "600 K": 3.4e+21, "900 K": 3.4e+21}, "fermi_level_above_the_conduction_band_bottom_eV": {"300 K": [1.16, 1.16, 1.17, 1.29], "600 K": [1.16, 1.16, 1.18, 1.29], "900 K": [1.17, 1.17, 1.18, 1.3]}, "conductivity_mass_in_electron_masses": {"300 K": [0.82, 0.82, 0.83, 0.95], "600 K": [0.83, 0.84, 0.84, 0.95], "900 K": [0.85, 0.85, 0.86, 0.96]}, "seebeck_mass_in_electron_masses": {"300 K": [null, null, null, null], "600 K": [null, null, null, null], "900 K": [null, null, null, null]}, "overlap_of_these_bands_eV": 2.91}, "ground_state": {"method": "r²SCAN", "program": "dft", "energy_above_hull_meV_per_atom": 0, "magnetic_order": "none"}, "notes_on_the_results": {"notes": ["The bands are r²SCAN's, corrected by a fit to HSE06's own levels at 51 k-points. Near the edges the fit misses a point that is left out of it by about 11 meV, on average.", "The bands have an overlap of 2.91 eV, against an overlap of 2.63 eV in r²SCAN with spin–orbit coupling. A narrow gap or an overlap can change much with the method, and these results with it. HSE06 was made self-consistent on a thin k-mesh, which can widen a narrow gap by about 0.05 eV.", "Within 0.3 eV of their bottom, the conduction bands have minima at the zone-boundary point k = (0.5, 0.5, 0) (one valley) and at the zone-boundary point k = (0, 0.5, 0) (one valley, 0.08 eV higher). Here k is in the reciprocal axes of the conventional cell. Valleys with a barrier of under 15 meV between them count as one. Where two bands cross, the interpolation can make the crossing look like a valley.", "The sums count the calculated bands' states within 1.2 eV of the band edges, with BoltzTraP2's limit on the Fermi function's argument (fd._FD_XMAX) set to 60. For the second set, our script finds the mean squared velocity at each energy in bins of 0.005 meV, on up to eight randomly shifted k-meshes.", "BoltzTraP2 interpolated the bands from 2,887 k-points that symmetry leaves distinct, and misses further points in and around the overlap by about 1 meV. The crystal's lattice planes lie up to 8.7 Å apart, so each k-point near a band edge was put on a line of 12 across the zone, at right angles to those planes. As a check, the sums were repeated with lines of half as many, and with a Fourier series that is smoother from one line to the next, and on a coarser mesh of the interpolated bands, each time with other random shifts. That changes the given tables of Seebeck coefficients and conductivities by 3% or less, with a coefficient's size taken as at least 86 μV/K and at most 500.", "If the real crystal has a gap, even HSE06 may leave it too narrow or closed, since the structure was relaxed without one, which can move the bonds that set it.", "The undoped crystal's own electrons and holes change the coefficient by 10 μV/K or more up to 10²¹ per cm³ at 300 K, up to 10²¹ at 600 K and up to 10²¹ at 900 K, and the second set's often at heavier doping and lower temperature too. Those values, of which some even have their sign reversed, hang on the overlap, and on giving electrons and holes the same relaxation time.", "The undoped values hang on the overlap, and the coefficient above all on the assumption that electrons and holes have the same relaxation time. At 300, 600 and 900 K the two sets disagree even in its sign, so the bands alone don't settle it.", "No doping that was calculated gives the coefficient the carriers' own sign, so they have no power factor."]}, "run_times": {"this_property": ["r²SCAN+SOC single point with band energies, 38 runs (12 atoms, 200 k-points): from 29 s (bands at 9 k-points) to 4.3 min (bands at 87 k-points) on 16 vCPUs, summing to 74 min.", "Gaussian-process model of a hybrid's correction to the bands, 4 runs: 1 s each on 4 vCPUs (Intel Xeon), summing to 4 s.", "HSE06+SOC single point with band energies, 4 runs (12 atoms, 16 k-points, light settings): from 9.6 min (bands at 9 k-points) to 17 min (bands at 12 k-points) on 16 vCPUs (AMD EPYC), summing to 56 min.", "BoltzTraP2, band interpolation and Boltzmann transport, 4 runs (12 atoms, 20 bands): from 88 s to 2.9 min (both of those: 2,887 irreducible k-points) on 4 vCPUs (AMD EPYC), summing to 8.7 min.", "BoltzTraP2, band interpolation and search for valleys (12 atoms, 20 bands, 725 irreducible k-points): 17 s on 4 vCPUs (AMD EPYC).", "Together these used 35 vCPU-hours."]}}